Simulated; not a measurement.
{"subject": "Segregation of P in place of Si to the coincidence interface of Si-terminated NiSi2(111) with N-terminated TiN(111)", "series": ["Guests in place of Si at the coincidence interface of Si-terminated NiSi2(111) with N-terminated TiN(111), in which the guest changes", "P in place of Si at the interfaces of NiSi2 (fluorite), in which the other material or the faces that meet changes"], "method": "Plane-wave PAW r²SCAN, at a cutoff of 510 eV, with no spin–orbit coupling, zero-point energy or entropy. The periodic cell has 192 sites and one guest for every 0.88 nm² of the interface, 10.1 Å from its images. Its size is fixed, and its second interface, whose atoms are held, is 16.2 Å away across the NiSi2. The learned potential PET-MAD proposed forms at the interface from 88 starts. r²SCAN relaxed 7 of those forms, mostly the likeliest to be lowest. The perfect crystal, in a cell of 96 sites, was searched likewise. Throughout, the perfect crystal included, the guest replaces one Si atom. It may prefer another sort of site, which isn't compared here. A guest beside a vacancy wasn't tried, and a large one may lie lower there. Nor was it tried on the sites of the TiN or inside that, where it may lie lower. Relaxations ran to 0.015 eV/Å, looser than the program's default, on 4 k-points with a Gaussian smearing of 0.25 eV. Each energy is a single point on 27 k-points, at a smearing of 0.15 eV, with a search for lower electronic states, extrapolated to no smearing. In those the program solves a few k-points and interpolates to the rest, which isn't its default, and the search's trials take a coarser mesh. The other cells' meshes are about as dense. The other methods are such single points on r²SCAN's lowest structures, scaled to their own volume of NiSi2: PBEsol (480 eV, lengths × 1.0007) and RPBE (480 eV, lengths × 1.0174). Neighbours are an element's atoms up to 1.25 times as far as its nearest. A segregation energy is a form's energy less that of the guest's lowest form in the perfect crystal, so a negative one means that the interface binds it. Whether the guest would dissolve or precipitate isn't tested.", "known_errors": "In our tests on 6 cases at interfaces, twice the area moved the lowest segregation energy by 0.04 eV on average (8% of the mean size, and at most 0.11 eV), and the change in the work of separation by 0.07 eV on average (8% of the mean size, and at most 0.18 eV). Harder searches on other potentials found a form over 0.05 eV lower, in the bulk or at the interface, in none of 20 random cases, and on the faces in 4 of 20. None of those tests had a compound wire or SiO2. ", "lab_check": "Too few measurements could be compared to pass or fail our segregation energies at interfaces. Against the only one, a loosely measured enthalpy at Al's interface with Al₂O₃, r²SCAN bound the guest too weakly, by 57% of the measured size.", "clean_interface": {"method": "r²SCAN", "surface_cells_of_wire_and_partner": [7, 12], "angle_between_their_shortest_lattice_vectors_deg": 10.9, "wire_strain_percent": 0, "partner_principal_strains_percent": [-2.8, -2.8], "wire_thickness_A": 16.2, "partner_thickness_A": 8.8, "wire_atoms_in_a_full_layer": 21, "wire_atoms_added_at_the_interface": 3, "wires_outer_layers": [{"atoms": 24, "spacing_from_the_partners_first_layer_A": 2.59}], "pairs_across_the_interface": {"Ni-N": {"shortest_A": 3.07}, "Ni-Ti": {"shortest_A": 3.98}, "Si-N": {"shortest_A": 1.75, "within_2.18_A": {"pairs_per_nm2": 18.2, "mean_A": 1.8}}, "Si-Ti": {"shortest_A": 2.71, "within_3.25_A": {"pairs_per_nm2": 17.1, "mean_A": 2.85}}}, "a_layer_of_the_wire": "It has 3 planes, over which its values are means. The outermost plane is 1.34 Å from the partner's first layer.", "work_of_parting_one_layer_within_the_wire_J_m2": 2.46, "doubts": ["Some of these results are doubtful; see the notes after them."], "found_by": "learned potentials' searches over translations and the number of the wire's formula units, with the lowest forms relaxed in r²SCAN. The orientation and termination were chosen, and the interface was kept sharp.", "antisites": "The clean interface already has Si on a site of the crystal's Ni (1.7 Å from the plane) and Ni on a site of the crystal's Si (4.1 Å from the plane). Sites here are named by their atoms in the clean cell. So a guest or vacancy in such an atom's place is really on the other sublattice, and its binding includes that antisite's removal, while the other element in its place restores the crystal's order.", "notes_on_the_results": {"doubts": ["At this strain the bare N-terminated face is metastable. "]}}, "in_the_perfect_crystal": [{"form": "in place of Si", "r²SCAN": {"site_without_the_guest": {"neighbours": "4 Ni at a mean 2.33 Å and 6 Si at a mean 2.69 Å", "Voronoi_volume_A3": 14.0}, "guest_to_neighbours_A": {"Ni": [2.34, 2.34, 2.35, 2.35], "Si": [2.72, 2.73, 2.73, 2.73, 2.73, 2.73]}, "guest_Voronoi_volume_A3": 14.5, "largest_move_of_the_host_A": 0.04, "guest_Bader_charge_e": -0.34}}], "at_the_interface": [{"form": "in place of Si, 2.0 Å from the plane", "such_places_per_nm2": 1.14, "r²SCAN": {"site_without_the_guest": {"neighbours": "3 Ni at a mean 2.24 Å and 5 Si at a mean 2.55 Å", "Voronoi_volume_A3": 13.6}, "guest_to_neighbours_A": {"Ni": [2.18, 2.21, 2.26], "Si": [2.3, 2.52, 2.63, 2.64, 2.65], "N": [2.99, 3.08, 3.29]}, "guest_Voronoi_volume_A3": 13.4, "largest_move_of_the_host_A": 0.05, "guest_Bader_charge_e": -0.68, "segregation_energy_eV": -0.87}}, {"form": "in place of Si, 3.1 Å from the plane", "such_places_per_nm2": 1.14, "r²SCAN": {"site_without_the_guest": {"neighbours": "5 Ni at a mean 2.32 Å and 3 Si at a mean 2.64 Å", "Voronoi_volume_A3": 13.7}, "guest_to_neighbours_A": {"Ni": [2.22, 2.24, 2.26, 2.29, 2.32], "Si": [2.63, 2.64, 2.79]}, "guest_Voronoi_volume_A3": 13.3, "largest_move_of_the_host_A": 0.08, "guest_Bader_charge_e": -0.4, "segregation_energy_eV": -0.81}}, {"form": "in place of Si, 1.7 Å from the plane", "such_places_per_nm2": 1.14, "r²SCAN": {"site_without_the_guest": {"neighbours": "2 Ni at a mean 2.33 Å, 6 Si at a mean 2.56 Å and 1 N at a mean 2.60 Å", "Voronoi_volume_A3": 13.5}, "guest_to_neighbours_A": {"Ni": [2.2, 2.33], "Si": [2.32, 2.37, 2.46, 2.75, 2.77, 2.77], "N": [2.73]}, "guest_Voronoi_volume_A3": 13.5, "largest_move_of_the_host_A": 0.1, "guest_Bader_charge_e": -0.93, "segregation_energy_eV": -0.68}}, {"form": "in place of Si, 3.1 Å from the plane", "such_places_per_nm2": 1.14, "r²SCAN": {"site_without_the_guest": {"neighbours": "5 Ni at a mean 2.33 Å and 5 Si at a mean 2.77 Å", "Voronoi_volume_A3": 13.7}, "guest_to_neighbours_A": {"Ni": [2.19, 2.25, 2.26, 2.31, 2.35], "Si": [2.65, 2.67, 2.93, 3.1, 3.12]}, "guest_Voronoi_volume_A3": 13.5, "largest_move_of_the_host_A": 0.54, "guest_Bader_charge_e": -0.33, "segregation_energy_eV": -0.57}}, {"form": "in place of Si, 3.0 Å from the plane", "such_places_per_nm2": 1.14, "r²SCAN": {"site_without_the_guest": {"neighbours": "4 Ni at a mean 2.31 Å and 5 Si at a mean 2.71 Å", "Voronoi_volume_A3": 14.5}, "guest_to_neighbours_A": {"Ni": [2.19, 2.23, 2.25, 2.36], "Si": [2.69, 2.72, 2.74, 2.76, 2.87]}, "guest_Voronoi_volume_A3": 14.3, "largest_move_of_the_host_A": 0.09, "guest_Bader_charge_e": -0.29, "segregation_energy_eV": -0.43}}, {"form": "off its site, 2.1 Å from the plane, with one Si site (the roomiest) left empty 2.0 Å away", "such_places_per_nm2": 1.14, "r²SCAN": {"site_without_the_guest": {"neighbours": "4 Ni at a mean 2.36 Å and 5 Si at a mean 2.73 Å", "Voronoi_volume_A3": 15.3}, "guest_off_that_site_A": 1.98, "guest_to_neighbours_A": {"Ni": [2.21, 2.26, 2.27], "Si": [2.24, 2.55, 2.7]}, "guest_Voronoi_volume_A3": 15.1, "largest_move_of_the_host_A": 0.29, "guest_Bader_charge_e": -0.74, "segregation_energy_eV": -0.04}}, {"form": "in place of Si, on the plane (the tightest site)", "such_places_per_nm2": 1.14, "r²SCAN": {"site_without_the_guest": {"neighbours": "3 N at a mean 1.80 Å, 1 Ni at a mean 2.29 Å and 3 Si at a mean 2.73 Å", "Voronoi_volume_A3": 9.8}, "guest_to_neighbours_A": {"N": [1.68, 1.73, 1.81], "Ni": [2.24]}, "guest_Voronoi_volume_A3": 9.2, "largest_move_of_the_host_A": 0.07, "guest_Bader_charge_e": 1.91, "segregation_energy_eV": 0.83}}], "lowest_form": {"segregation_energy_eV": {"r²SCAN": -0.87, "PBEsol": -0.71, "RPBE": -0.63}, "agreement": "The methods agree on the sign. In r²SCAN, PBEsol and RPBE the interface binds the guest. They span 0.24 eV, or 28% of the largest."}, "structure": {"about": "The lowest form at the interface, relaxed in r²SCAN, in Å, from the guest outwards. The interface is normal to z.", "cell": [[9.52, 3.298, 0.0], [-7.616, 6.596, 0.0], [-0.016, -0.353, 24.929]], "atoms": "P 0.00 0.00 0.00; Ni 1.73 1.24 -0.46; Ni 0.02 -2.17 -0.43; Ni -2.03 0.93 -0.39; Si -1.27 0.75 1.76; Si 1.90 -1.04 -1.28; Si -0.20 2.42 -1.01; Si -2.08 -1.25 -1.05; Si -0.29 -1.98 1.73; N 0.12 1.27 2.71; N -1.51 -0.86 2.54; N 1.08 -1.53 2.71; Si 1.81 1.14 -2.71; Si -1.99 1.04 -2.67; Si -0.05 -2.23 -2.70; Si 3.48 0.30 0.77; Ti -0.02 -0.35 3.95; Si 1.87 3.45 0.65; N -2.45 1.89 2.59; N 3.15 0.63 2.48; Si 3.50 -2.06 0.18; Ni -0.11 2.25 -3.41; Ni 1.79 -1.05 -3.53; Ni -2.24 3.44 -0.35; Si -4.07 -0.18 0.68; Ni -1.97 -1.15 -3.46; Si -0.10 0.04 -4.16; Si 1.90 -3.70 0.87; Ti 1.83 1.79 3.57; Si 3.68 2.22 -1.02; N -0.82 -3.55 2.52; Si 0.01 -4.36 -1.05; Si -2.28 3.48 1.77; Si -3.89 2.13 -1.16; Ti 2.77 -0.99 3.66; N 2.07 3.46 2.44; Ti -0.96 2.42 3.98; Ti -2.98 0.19 3.82; Ni 3.78 -2.24 -2.23; N -0.79 4.11 2.60; N -4.39 -0.33 2.46; Ti -2.00 -2.52 3.90; Ti 0.88 -3.19 3.86; Si -3.89 -2.22 -2.62; Si -0.03 4.48 -2.62; N 1.57 0.17 5.00; N -1.35 0.74 5.09; N 4.16 -2.15 2.69; N -0.40 -2.03 5.10; Ni 3.74 2.16 -3.43; Ni 5.47 1.03 -0.34; Si 3.76 -0.07 -4.16; Si 1.93 -3.26 -4.14; Ni -0.01 -4.40 -3.49; Si 1.84 3.29 -4.18; Ni -3.88 2.10 -3.50; Si -2.06 3.35 -4.10; Si -1.92 -3.31 -4.24; Si -3.88 -0.05 -4.20; Si 5.61 -1.08 -1.20; N 0.64 2.91 5.03; Ni -5.75 1.07 -0.41; Ti 0.94 4.53 3.79; Ti 4.74 1.27 3.57; Si -0.09 2.22 -5.72; N -3.27 -1.44 5.01; N 2.45 -2.59 5.03; Si 1.87 -1.11 -5.78; Si -1.96 -1.13 -5.76; Ti -3.96 2.88 3.81; Ti 0.29 1.27 6.29; N 3.44 2.36 4.90; Si -5.78 1.08 -2.66; Ni -0.06 0.00 -6.47; N -5.52 2.44 2.58; N -2.31 3.47 5.08; Ti 1.18 -1.49 6.29; Ti -1.65 -0.89 6.32; N 6.08 0.09 2.60; N 4.35 -0.34 4.97; N -4.23 1.26 5.02; Ni 5.72 -1.05 -3.53; Ti -5.79 0.68 3.61; Ti 3.10 0.73 6.18; Ti 5.61 -1.42 3.89; Ti -2.61 1.82 6.31; Si 3.77 2.16 -5.74; Si -0.02 -4.40 -5.77; Si -3.86 2.19 -5.77; Ti -0.70 -3.66 6.30; Ti 2.15 3.45 6.26; Si 7.23 -0.93 1.66; Ti -0.68 4.03 6.28; Ni 1.86 3.27 -6.52; N -0.06 -0.37 7.55; Ni 3.77 -0.01 -6.57; Ni 1.86 -3.31 -6.55; Si 1.84 1.07 -7.28; Ni -1.97 3.30 -6.55; Ni -3.86 -0.02 -6.55; Si -0.04 -2.19 -7.29; Si -1.95 1.09 -7.29; Ni -1.93 -3.33 -6.59; Ti -4.49 -0.36 6.26; Ti 4.04 -2.04 6.26; Ni 7.60 -1.95 -0.33; N -1.03 2.37 7.50; N 1.87 1.82 7.53; N 2.78 -0.89 7.48; N -2.94 0.20 7.55; N -1.96 -2.57 7.50; Si 5.67 -1.11 -5.78; N 0.87 -3.14 7.56; Si -0.04 4.36 -7.31; Si 3.76 -2.21 -7.31; Si -3.84 -2.21 -7.32; Ti 5.96 0.22 6.25; Ti -5.49 2.35 6.29; Si -0.05 -0.01 -8.81; N 0.92 4.52 7.52; N -7.05 1.78 5.02; N 7.25 -0.92 5.05; Ti 1.57 0.21 8.78; Ti -1.40 0.76 8.79; N 4.72 1.32 7.50; N -3.94 2.93 7.52; Ti -0.39 -2.08 8.80; Ti 0.52 2.84 8.80; Si -5.76 1.08 -7.30; N 5.63 -1.46 7.43; Ti 2.42 -2.48 8.80; Ti -3.15 -1.47 8.81; N -5.78 0.72 7.58; Si 1.87 3.25 -8.86; Si 1.85 -3.31 -8.88; Si 3.78 -0.01 -8.89; Si -3.83 -0.01 -8.88; Si -1.95 3.29 -8.88; Ti -2.39 3.55 8.68; Si -1.94 -3.33 -8.90; Ti 4.47 -0.32 8.65; Ti 3.47 2.34 8.83; Ni 1.84 1.04 -9.59; Ni -0.06 -2.17 -9.60; Ni -1.90 1.09 -9.59; Ti -4.18 1.35 8.86; N 0.21 1.17 10.05; N 1.13 -1.38 10.05; N -1.54 -0.90 10.06; N 3.23 0.64 9.97; N -2.60 1.99 10.00; Ni -0.02 4.33 -9.64; Ni 3.73 -2.20 -9.65; Ni -3.81 -2.19 -9.65; N -0.80 3.94 9.84; N 2.12 3.38 9.90; N -0.85 -3.74 10.00; Si -0.01 2.15 -10.50; Si 1.83 -1.13 -10.50; Si -1.94 -1.08 -10.50; N 4.03 -1.88 9.83; N -4.42 -0.37 9.90; Si -0.06 -0.37 10.94; Si 3.74 2.13 -10.34; Si -0.07 -4.37 -10.36; Si -3.79 2.18 -10.36; Ni -5.75 1.08 -9.65; Ti 7.21 -1.04 8.66; Ti -7.12 1.80 8.86; N 6.08 0.14 9.83; N -5.52 2.46 9.90; Si -1.69 3.06 11.15; Si 3.74 -0.66 11.14; Si 5.68 -1.12 -10.38; Si -2.23 -3.51 11.14; Si 1.91 3.05 11.58; Si 1.86 0.99 -11.97; Si -1.86 1.10 -11.96; Si -0.10 -2.17 -11.96; Ni 0.01 1.79 12.12; Si -4.02 -0.40 11.58; Si 1.94 -3.79 11.58; Ni 1.79 -1.52 12.12; Ni -1.97 -1.40 12.12; Si -0.01 4.40 -12.04; Si 3.80 -2.26 -12.05; Si -3.89 -2.23 -12.04; Ni 3.67 1.79 12.38; Ni -3.79 1.76 12.36; Ni -0.04 -4.68 12.36; Si -5.75 1.08 -11.99; Ni 5.66 -1.48 12.34"}, "run_times": ["relaxations with the learned potential PET-MAD, which propose the guest's sites, 2 runs (96 to 192 atoms): 55 to 624 s each on 16 vCPUs (Intel Xeon).", "r²SCAN relaxation, 12 runs (96 to 192 atoms): 94 to 636 s each on 8 vCPUs (AMD EPYC, AMD EPYC 9755, Intel Xeon).", "r²SCAN single point, with a search for lower electronic states, in the DFT code, 2 runs (96 atoms): 442 to 611 s each on 8 vCPUs (AMD EPYC, Intel Xeon).", "PBEsol stresses of the perfect crystal, for its lattice, in the DFT code (3 atoms): 6 s on 16 vCPUs (AMD EPYC).", "PBEsol single point, with a search for lower electronic states, in the DFT code, 2 runs (96 atoms): 231 to 348 s each on 8 vCPUs (AMD EPYC, AMD EPYC 9755).", "RPBE stresses of the perfect crystal, for its lattice, in the DFT code (3 atoms): 6 s on 16 vCPUs (AMD EPYC).", "RPBE single point, with a search for lower electronic states, in the DFT code, 2 runs (96 atoms): 277 to 289 s each on 8 vCPUs (AMD EPYC, Intel Xeon).", "r²SCAN single point, with a search for lower electronic states, in the DFT code (192 atoms): 48 s on one H100.", "r²SCAN single point, with a search for lower electronic states, in the DFT code, 7 runs (192 atoms): 841 to 994 s each on 16 vCPUs (AMD EPYC, Intel Xeon).", "PBEsol single point, with a search for lower electronic states, in the DFT code (192 atoms): 771 s on 16 vCPUs (AMD EPYC 9755).", "PBEsol single point, with a search for lower electronic states, in the DFT code (192 atoms): 30 s on one H100.", "RPBE single point, with a search for lower electronic states, in the DFT code (192 atoms): 512 s on 16 vCPUs (Intel Xeon).", "RPBE single point, with a search for lower electronic states, in the DFT code (192 atoms): 27 s on one H100."]}